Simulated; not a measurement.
{"formula": "Y3FeTe", "space_group": "P2_1/m", "property": "relaxed structure and formation energy", "method": {"name": "r²SCAN+rVV10", "program": "dft"}, "notes": ["A learned potential took the relaxation's first steps, and DFT finished it. No distortion of lower symmetry was looked for, except any that an order of spins or orbitals brings, so the crystal may be unstable against one.", "The values with spin–orbit coupling rest on a further run, with no atom moved and the spins started along c. All the others leave it out.", "The hull is built from a list of measured and predicted phases of these elements, in the same method. Most of those were relaxed by a learned potential and then loosely by DFT, which in a few left the potential's cell as it was.", "In our tests the cohesive energies of 22 transition metals missed by 0.4 eV per atom on average, and a compound carries its elements' errors in proportion.", "The states at the Fermi level are averaged over about 0.1 eV.", "A label such as Y1 counts that element's sites, in the structure's order.", "Our list of phases has no other structure of this formula, so none was compared.", "r²SCAN+rVV10 can give a metal moments that are too large, or that the real one lacks, and can choose the wrong order."], "structure": {"cell": {"a": 8.335, "b": 3.938, "c": 8.43, "beta": 108.17}, "sites": [["Y", "2e", 0.0677, 0.25, 0.231], ["Y", "2e", 0.315, 0.25, 0.9268], ["Y", "2e", 0.6747, 0.25, 0.4107], ["Fe", "2e", 0.0629, 0.25, 0.577], ["Te", "2e", 0.6244, 0.25, 0.7677]], "relaxed_in": "r²SCAN+rVV10", "before_relaxation": {"source": "a calculated one from the Alexandria database", "space_group": "P2_1/m", "cell": {"a": 8.269, "b": 3.954, "c": 8.448, "beta": 107.8}, "sites": [["Y", "2e", 0.0688, 0.25, 0.2402], ["Y", "2e", 0.3078, 0.25, 0.925], ["Y", "2e", 0.6803, 0.25, 0.4094], ["Fe", "2e", 0.0509, 0.25, 0.5649], ["Te", "2e", 0.6208, 0.25, 0.767]]}}, "values": {"formation_energy_eV_per_atom": -0.608, "energy_above_hull_meV_per_atom": 48, "cohesive_energy_eV_per_atom": 4.7, "band_gap_eV": 0.0, "states_at_fermi_level_per_eV_per_atom": 0.72, "unenhanced_sommerfeld_coefficient_mJ_per_K2_per_mol_of_atoms": 1.69, "density_g_per_cm3": 5.69, "volume_Å3_per_atom": 26.29, "magnetic_order": "antiferromagnetic", "kind_of_order_is_decided_in_this_method": true, "net_moment_μB_per_formula_unit": 0.0, "formation_energy_with_spin_orbit_eV_per_atom": -0.604, "band_gap_with_spin_orbit_eV": 0.0, "states_at_fermi_level_with_spin_orbit_per_eV_per_atom": 0.72, "dimensions_of_bonding": 3, "is_polar": false, "nearest_neighbours_Å": {"Fe–Fe": 2.41, "Y–Fe": 2.92, "Y–Te": 3.15}, "neighbours": {"Y1": "3 Fe (1 at 2.93 and 2 at 2.96 Å), 2 Te at 3.23 Å and 5 Y (2 at 3.63, 2 at 3.68 and 1 at 3.76 Å)", "Y2": "1 Fe at 3.04 Å, 3 Te (2 at 3.15 and 1 at 3.26 Å) and 9 Y at 3.48 to 3.94 Å", "Y3": "3 Fe (2 at 2.92 and 1 at 3.10 Å), 3 Te (2 at 3.16 and 1 at 3.17 Å) and 4 Y (2 at 3.48 and 2 at 3.68 Å)", "Fe": "2 Fe at 2.41 Å (110° apart) and 7 Y at 2.92 to 3.10 Å", "Te": "8 Y at 3.15 to 3.26 Å"}, "lowest_mixture_of_other_formulas": [{"formula": "Y8Te3", "space_group": "C2/m", "share_of_atoms": 0.677, "formation_energy_eV_per_atom": -0.882, "structure_is_from": "the Materials Project"}, {"formula": "Y6Fe13Te", "space_group": "I4/mcm", "share_of_atoms": 0.308, "formation_energy_eV_per_atom": -0.192, "structure_is_by_analogy": true}, {"formula": "Y", "share_of_atoms": 0.015}], "energy_above_that_mixture_meV_per_atom": 48}, "notes_on_the_results": {"notes": ["Through its 2 Te, Y1 shares edges with 2 Y, and corners with 10 Y (Y–Te–Y 70 to 153°). Through their 3 Te, Y2 and Y3 each share edges with 4 Y, and corners with 13 Y (Y–Te–Y 66 to 153°). That count leaves out Fe.", "The formation energy is relative to hcp Y (ferromagnetic in r²SCAN+rVV10, unlike the real metal; the moments lower that metal by about 40 meV per Y atom), ferromagnetic bcc Fe and trigonal Te."], "on_the_method": {"known_error": "On compounds with a large volume per atom in our tests, it missed measured formation enthalpies by 0.06 eV per atom and volumes by 1.7% on average. Its competing phases and elements may have used any of our builds. Put on one zero, their energies agreed within 0.13 meV per atom in nine of ten, but about one magnetic run in fifty ended in another state."}}, "run_times": {"relaxation_and_ground_state": ["The learned potential PET-OMat, first guess at the structure, which DFT may not use (10 atoms): 10 s on 4 vCPUs (AMD EPYC).", "r²SCAN+rVV10 single point (10 atoms, 36 k-points, spin-polarised): 21 s on 4 vCPUs (AMD EPYC).", "r²SCAN+rVV10 single point, 14 runs: from 8 s (10 atoms, 168 k-points, light settings) to 53 s (20 atoms, 90 k-points, spin-polarised, light settings) on 16 vCPUs (AMD EPYC), summing to 5.8 min.", "r²SCAN+rVV10 relaxation, 2 runs (spin-polarised): 50 s (10 atoms, 150 k-points, 8 steps) and 52 s (20 atoms, 84 k-points, 5 steps) on 16 vCPUs (AMD EPYC).", "r²SCAN+rVV10 single point with band energies (20 atoms, 168 k-points, bands at 140 k-points, spin-polarised): 84 s on 16 vCPUs (AMD EPYC).", "r²SCAN+rVV10 single point with density of states (20 atoms, 36 k-points, 288-point k-mesh for the density of states, spin-polarised): 44 s on 16 vCPUs (AMD EPYC).", "r²SCAN+rVV10+SOC single point with density of states (20 atoms, 36 k-points, 288-point k-mesh for the density of states): 2.4 min on 16 vCPUs (AMD EPYC).", "Together these used 3.2 vCPU-hours."]}}